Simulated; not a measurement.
{"formula": "C14H8N2O9Ru3", "space_group": "P-1", "property": "electric field gradients and quadrupole couplings", "method": {"name": "r²SCAN+rVV10", "program": "dft", "known_error": "In our tests on 74 crystals, 83 quadrupole couplings of various elements lay typically 10% from the measured ones, and within 25% four times in five, though small ones can be far off."}, "notes": ["The gradients are for atoms at rest. Vzz is the tensor's principal value of largest size. A coupling is the size of eQVzz/h, for the isotope's tabulated quadrupole moment Q (Stone, IAEA, INDC(NDS)-0833, 2021). A site's number counts its element's sites in the structure's order.", "Our tests had no ²H, and no ¹⁴N in a molecule. Where water or a CH₃, NH₃ or NH₄ group turns, a measured coupling is an average, and can be far smaller.", "The remaining notes are on the crystal's structure and ground state.", "In a crystal of molecules, the gap in r²SCAN+rVV10 was typically 35 to 45% narrower than by G₀W₀ in our tests."], "caution": "Some of these results are doubtful; see the notes after them.", "values": {"sites": {"N1": {"Vzz_1e21_V_per_m2": -7.01, "asymmetry": 0.06, "Vzz_axis": "at 86° to its shortest bond (to C)", "isotope": "14N", "quadrupole_coupling_size_MHz": 3.46, "highest_NQR_line_MHz": 2.65}, "N2": {"Vzz_1e21_V_per_m2": 4.21, "asymmetry": 0.26, "Vzz_axis": "at 40° to its shortest bond (to C)", "isotope": "14N", "quadrupole_coupling_size_MHz": 2.08, "highest_NQR_line_MHz": 1.7}, "H1": {"Vzz_1e21_V_per_m2": 2.59, "asymmetry": 0.05, "isotope": "2H", "quadrupole_coupling_size_MHz": 0.179, "highest_NQR_line_MHz": 0.137}, "H2": {"Vzz_1e21_V_per_m2": 2.74, "asymmetry": 0.07, "isotope": "2H", "quadrupole_coupling_size_MHz": 0.189, "highest_NQR_line_MHz": 0.145}, "H3": {"Vzz_1e21_V_per_m2": 2.76, "asymmetry": 0.06, "isotope": "2H", "quadrupole_coupling_size_MHz": 0.191, "highest_NQR_line_MHz": 0.146}, "H4": {"Vzz_1e21_V_per_m2": 2.78, "asymmetry": 0.07, "isotope": "2H", "quadrupole_coupling_size_MHz": 0.192, "highest_NQR_line_MHz": 0.147}, "H5": {"Vzz_1e21_V_per_m2": 2.78, "asymmetry": 0.08, "isotope": "2H", "quadrupole_coupling_size_MHz": 0.192, "highest_NQR_line_MHz": 0.148}, "H6": {"Vzz_1e21_V_per_m2": 2.83, "asymmetry": 0.11, "isotope": "2H", "quadrupole_coupling_size_MHz": 0.196, "highest_NQR_line_MHz": 0.152}, "H7": {"Vzz_1e21_V_per_m2": 2.95, "asymmetry": 0.08, "isotope": "2H", "quadrupole_coupling_size_MHz": 0.204, "highest_NQR_line_MHz": 0.157}, "H8": {"Vzz_1e21_V_per_m2": -0.74, "asymmetry": 0.66, "isotope": "2H", "quadrupole_coupling_size_MHz": 0.051, "highest_NQR_line_MHz": 0.047}, "Ru1": {"Vzz_1e21_V_per_m2": -10.1, "asymmetry": 0.55, "isotope": "101Ru", "quadrupole_coupling_size_MHz": 112, "highest_NQR_line_MHz": 31.9}, "Ru2": {"Vzz_1e21_V_per_m2": -6.62, "asymmetry": 0.56, "isotope": "101Ru", "quadrupole_coupling_size_MHz": 73.7, "highest_NQR_line_MHz": 20.9}, "Ru3": {"Vzz_1e21_V_per_m2": -9.18, "asymmetry": 0.21, "isotope": "101Ru", "quadrupole_coupling_size_MHz": 102, "highest_NQR_line_MHz": 30.4}, "C1": {"Vzz_1e21_V_per_m2": 3.56, "asymmetry": 0.08}, "C2": {"Vzz_1e21_V_per_m2": 2.86, "asymmetry": 0.22}, "C3": {"Vzz_1e21_V_per_m2": -6.52, "asymmetry": 0.06}, "C4": {"Vzz_1e21_V_per_m2": -6.74, "asymmetry": 0.01}, "C5": {"Vzz_1e21_V_per_m2": -4.44, "asymmetry": 1.0}, "C6": {"Vzz_1e21_V_per_m2": -3.11, "asymmetry": 0.25}, "C7": {"Vzz_1e21_V_per_m2": 2.02, "asymmetry": 0.67}, "C8": {"Vzz_1e21_V_per_m2": -6.39, "asymmetry": 0.05}, "C9": {"Vzz_1e21_V_per_m2": -6.67, "asymmetry": 0.04}, "C10": {"Vzz_1e21_V_per_m2": -6.36, "asymmetry": 0.1}, "C11": {"Vzz_1e21_V_per_m2": -6.46, "asymmetry": 0.06}, "C12": {"Vzz_1e21_V_per_m2": -6.29, "asymmetry": 0.04}, "C13": {"Vzz_1e21_V_per_m2": -6.46, "asymmetry": 0.09}, "C14": {"Vzz_1e21_V_per_m2": -6.73, "asymmetry": 0.02}, "O1": {"Vzz_1e21_V_per_m2": -1.97, "asymmetry": 0.2, "isotope": "17O", "quadrupole_coupling_size_MHz": 1.22, "highest_NQR_line_MHz": 0.363}, "O2": {"Vzz_1e21_V_per_m2": 1.63, "asymmetry": 0.74, "isotope": "17O", "quadrupole_coupling_size_MHz": 1.01, "highest_NQR_line_MHz": 0.279}, "O3": {"Vzz_1e21_V_per_m2": -0.77, "asymmetry": 0.72, "isotope": "17O", "quadrupole_coupling_size_MHz": 0.478, "highest_NQR_line_MHz": 0.132}, "O4": {"Vzz_1e21_V_per_m2": 1.63, "asymmetry": 0.25, "isotope": "17O", "quadrupole_coupling_size_MHz": 1.01, "highest_NQR_line_MHz": 0.299}, "O5": {"Vzz_1e21_V_per_m2": -1.77, "asymmetry": 0.16, "isotope": "17O", "quadrupole_coupling_size_MHz": 1.09, "highest_NQR_line_MHz": 0.326}, "O6": {"Vzz_1e21_V_per_m2": -1.53, "asymmetry": 0.2, "isotope": "17O", "quadrupole_coupling_size_MHz": 0.948, "highest_NQR_line_MHz": 0.282}, "O7": {"Vzz_1e21_V_per_m2": 1.6, "asymmetry": 0.61, "isotope": "17O", "quadrupole_coupling_size_MHz": 0.992, "highest_NQR_line_MHz": 0.28}, "O8": {"Vzz_1e21_V_per_m2": 1.35, "asymmetry": 0.09, "isotope": "17O", "quadrupole_coupling_size_MHz": 0.835, "highest_NQR_line_MHz": 0.25}, "O9": {"Vzz_1e21_V_per_m2": -0.83, "asymmetry": 0.81, "isotope": "17O", "quadrupole_coupling_size_MHz": 0.512, "highest_NQR_line_MHz": 0.14}}}, "structure": {"cell": {"a": 8.757, "b": 8.719, "c": 12.679, "alpha": 89.17, "beta": 93.99, "gamma": 111.51}, "sites": [["N", "2i", 0.0294, 0.3563, 0.3925], ["N", "2i", 0.1003, 0.6441, 0.7739], ["H", "2i", 0.0367, 0.6097, 0.2186], ["H", "2i", 0.0538, 0.2092, 0.5217], ["H", "2i", 0.0506, 0.4921, 0.1101], ["H", "2i", 0.0895, 0.6921, 0.4667], ["H", "2i", 0.1251, 0.4243, 0.5463], ["H", "2i", 0.2834, 0.402, 0.3977], ["H", "2i", 0.3134, 0.5191, 0.2147], ["H", "2i", 0.3478, 0.8278, 0.9046], ["Ru", "2i", 0.1982, 0.8956, 0.8357], ["Ru", "2i", 0.3419, 0.8669, 0.6514], ["Ru", "2i", 0.3475, 0.6644, 0.8205], ["C", "2i", 0.0291, 0.3209, 0.5052], ["C", "2i", 0.0483, 0.4934, 0.196], ["C", "2i", 0.0651, 0.9945, 0.7591], ["C", "2i", 0.0873, 0.8542, 0.9651], ["C", "2i", 0.1096, 0.6943, 0.6708], ["C", "2i", 0.1838, 0.4157, 0.348], ["C", "2i", 0.1976, 0.4775, 0.2512], ["C", "2i", 0.2687, 0.9949, 0.5533], ["C", "2i", 0.3095, 0.5306, 0.9443], ["C", "2i", 0.3561, 0.1054, 0.8675], ["C", "2i", 0.3608, 0.4976, 0.7318], ["C", "2i", 0.412, 0.7467, 0.5563], ["C", "2i", 0.4222, 0.2301, 0.1576], ["C", "2i", 0.4466, 0.9635, 0.312], ["O", "2i", 0.0236, 0.8331, 0.0427], ["O", "2i", 0.0067, 0.9371, 0.2872], ["O", "2i", 0.2232, 0.0681, 0.4907], ["O", "2i", 0.2841, 0.1573, 0.1416], ["O", "2i", 0.2992, 0.4499, 0.0176], ["O", "2i", 0.3225, 0.8613, 0.2888], ["O", "2i", 0.3679, 0.3934, 0.6805], ["O", "2i", 0.4557, 0.232, 0.8884], ["O", "2i", 0.4496, 0.6664, 0.5]], "relaxed_in": "r²SCAN+rVV10", "starting_structure": "a measured one from the Crystallography Open Database"}, "ground_state": {"method": "r²SCAN+rVV10", "program": "dft", "energy_above_hull_meV_per_atom": 264, "magnetic_order": "none"}, "notes_on_the_results": {"notes": ["By Löwdin's projections, N1's p orbital along the axis of Vzz holds 1.52 electrons, and the two across it 1.19 each on average; N2's p orbital along the axis of Vzz holds 1.15 electrons, and the two across it 1.43 each on average. These counts move charge from anions to cations, so they compare only between sites with like neighbours, and to about 0.03 electron. In our tests such counts followed large changes of a gradient, but not always those of about 10%.", "Where the asymmetry is near 1, Vzz's sign and axis say little."]}, "run_times": {"this_property": ["r²SCAN+rVV10 single point with electric field gradients (72 atoms, 48 k-points): 53 s on 16 vCPUs (Intel Xeon).", "r²SCAN+rVV10 single point (72 atoms, 48 k-points): 91 s on 16 vCPUs (Intel Xeon).", "Together these used 38 vCPU-minutes."]}}